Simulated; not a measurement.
{"what": "The passage of one Al atom through monolayer GaSe with one Se vacancy in the upper face.", "series": ["Metals through monolayer GaSe with one Se vacancy in the upper face (the metal changes)", "Al through openings in monolayer GaSe (the opening changes)", "Al through sheets with one chalcogen vacancy in the upper face (the sheet changes)"], "method": "Plane-wave PAW DFT in our DFT code, with a smooth cutoff about 450 eV, Gaussian smearing of 0.01 eV, a dipole correction and a search for lower electronic states at each minimum and top. Structures, and every value that names no other method, are from r²SCAN+rVV10 on Γ alone, at its own lattice constant. The values of HSE06+rVV10, rev-vdW-DF2, RPBE are single points at those structures, and not their own minima or saddles. HSE06's rVV10 has our DFT code's own fitted damping. RPBE has no dispersion. Each value under energies includes the change that r²SCAN+rVV10 gave on a Γ-centred 3×3 k-mesh. The periodic cell is neutral, with one guest, and the sheet free-standing, with no substrate, metal film or field. Energies are static, with no zero-point or thermal terms, and with collinear spin and no spin–orbit coupling.", "search": "The learned potential PET-MAD-S 1.6 proposed the structures: it dropped the atom on up to ten spots of each face (or of one, where they're alike) and put it at 16 random places in the sheet, all within 2.8 Å of the defect's middle, and relaxed 5 ways through, of which 2 had their minima relaxed in DFT. The minima and tops given here were then relaxed in r²SCAN+rVV10, with every atom free and the cell fixed, the tops by a climbing elastic band. The atom was also dropped into the widest channel in r²SCAN+rVV10 itself. The path is the lowest over all those hops, which may be joined through copies by symmetry. Hops that looked far lower than the highest weren't climbed. No path was tried on which the atom stays behind in place of one of the sheet's, so a lower route may exist.", "lab_check": "The barriers are unchecked, as we found no measured one for a metal's passage through a known opening. Against related measurements, mostly on supported sheets or bulk crystals, r²SCAN+rVV10 missed two of our marks. Taking a top under the free atom's energy plus 0.3 eV as passable, it gave 4 of 5 reported outcomes (3 of them inferred with DFT's help), but not the only one that was blocked, Au at bilayer silica. For K on graphene it gave a binding 46% (0.46 eV) stronger, and a height just over 7% lower, than those on graphite, against marks of 25% and 7%. It met our marks on 6 bond lengths in graphene's holes (1.2% off on average; 4 are EXAFS fits of N-doped carbon powders) and on adatoms' sites and magnetism (5 of 6 right, but not Co's site).", "known_errors": "The search can miss a lower path or minimum. A second one, with other random starts and twice the effort, moved 5 of 58 random cases' barriers by over 0.1 eV: one down by 0.4 eV (53%), and four up by 8 to 14%. Another learned potential led DFT to a barrier over 0.1 eV lower in 2 of 27 (by 4 to 5%), and to such a deeper minimum in 1 of 28 (by 7% of its binding). Cells about twice as large moved 10 barriers by 0.05 eV on average (1.5% of their mean, but 45% of the smallest), and their binding energies by up to 7%, though the cases that depend most on the k-mesh weren't among them. In 4 cases VASP, on the same structures, differed by up to 0.02 eV in the barrier (at most 8%) and up to 0.13 eV in the binding energy (29% of that one).", "definitions": "A minimum counts if the guest has pulled none of the sheet's atoms from its place and lies within 3.6 Å of the defect's axis, or else only where no other was found. A landing is the lowest such one that an atom dropped from that side relaxed into, which can lie within the sheet, or at which the proposed paths stopped at over 2.9 Å from the middle on that side, if the way from there has the same top. A barrier is the path's top over that landing, so it leaves out the energy to get away again afterwards. The binding energy is the free atom's and the empty sheet's, less that of the deepest minimum that counts, which needn't lie on the path. A height is over the sheet's middle plane, as that lies about the atom. The solid metal is fcc Al. An atom is out of its place if it has lost over half of its bonds or, except at a landing, if the guest has taken its site. Such exchanges weren't searched for, and can lie much deeper.", "doubts": ["Some of these results are doubtful; see the notes after them."], "empty_sheet": {"cell": "Ga32Se31", "unstrained_lattice_constant_A": 3.751, "faces_are_alike": false, "widest_straight_channel_radius_to_the_nuclei_A": 2.03, "cell_moment_muB": {"r²SCAN+rVV10": 0.0, "HSE06+rVV10": 0.0, "rev-vdW-DF2": 0.0, "RPBE": 0.0}, "highest_filled_and_lowest_empty_level_from_the_upper_vacuum_eV": {"r²SCAN+rVV10": [-5.81, -3.96], "HSE06+rVV10": [-6.02, -3.8]}, "about": "This is the lowest form that was found from starts near the plain cut. One whose atoms have hopped to other sites could be lower.", "largest_move_as_the_opening_relaxed_A": 0.32}, "free_atom_moment_muB": {"r²SCAN+rVV10": 1.0, "HSE06+rVV10": 1.0, "rev-vdW-DF2": 1.0, "RPBE": 1.0}, "outcome": "A trap lies on the path, out of which the atom has to climb about 2.6 eV in r²SCAN+rVV10, more than the barrier from above. On the way from below the atom meets a trap, out of which it has to climb about 2.0 eV in r²SCAN+rVV10, more than the barrier from that side.", "energies": {"barrier_from_above_eV": {"r²SCAN+rVV10": 1.78, "HSE06+rVV10": 1.81, "rev-vdW-DF2": 1.26, "RPBE": 1.19}, "barrier_from_below_eV": {"r²SCAN+rVV10": 1.35, "HSE06+rVV10": 1.5, "rev-vdW-DF2": 1.22, "RPBE": 1.19}, "binding_energy_eV": {"r²SCAN+rVV10": 2.9, "HSE06+rVV10": 2.9, "rev-vdW-DF2": 2.32, "RPBE": 1.82}, "top_over_the_free_atom_eV": {"r²SCAN+rVV10": -0.43, "HSE06+rVV10": -0.36, "rev-vdW-DF2": -0.6, "RPBE": -0.21}, "top_over_the_deepest_minimum_eV": {"r²SCAN+rVV10": 2.47, "HSE06+rVV10": 2.54, "rev-vdW-DF2": 1.72, "RPBE": 1.61}, "deepest_minimum_over_the_solid_metal_eV": {"r²SCAN+rVV10": 0.83}, "top_over_the_solid_metal_eV": {"r²SCAN+rVV10": 3.3}, "deepest_minimum_over_an_adatom_on_the_perfect_sheet_eV": {"r²SCAN+rVV10": -2.11, "HSE06+rVV10": -2.04, "rev-vdW-DF2": -1.33, "RPBE": -1.25}, "top_over_an_adatom_on_the_perfect_sheet_eV": {"r²SCAN+rVV10": 0.36, "HSE06+rVV10": 0.49, "rev-vdW-DF2": 0.38, "RPBE": 0.36}}, "landing_from_above": {"height_A": 2.89, "nearest_neighbours_A": {"Ga": [2.49, 2.73, 2.73]}, "guest_hirshfeld_moment_muB": 0.56, "guest_bader_charge_e": 0.77, "largest_move_of_a_sheet_atom_A": 0.43, "cell_moment_muB": {"r²SCAN+rVV10": 1.0, "HSE06+rVV10": 1.0, "rev-vdW-DF2": 1.0, "RPBE": 1.0}, "highest_filled_and_lowest_empty_level_from_the_upper_vacuum_eV": {"r²SCAN+rVV10": [-5.36, -4.38], "HSE06+rVV10": [-5.57, -4.23]}}, "landing_from_below": {"height_A": -4.32, "nearest_neighbours_A": {"Se": [2.8, 2.86, 2.87]}, "guest_hirshfeld_moment_muB": 0.0, "guest_bader_charge_e": 0.79, "largest_move_of_a_sheet_atom_A": 0.59, "cell_moment_muB": {"r²SCAN+rVV10": 1.0, "HSE06+rVV10": 1.0, "rev-vdW-DF2": 1.0, "RPBE": 1.0}, "highest_filled_and_lowest_empty_level_from_the_upper_vacuum_eV": {"r²SCAN+rVV10": [-4.96, -4.42], "HSE06+rVV10": [-5.12, -4.32]}}, "deepest_minimum": {"nearest_neighbours_A": {"Ga": [2.42, 2.42, 2.5], "Se": [2.54]}, "guest_hirshfeld_moment_muB": 0.18, "guest_bader_charge_e": 1.68, "largest_move_of_a_sheet_atom_A": 0.99, "cell_moment_muB": {"r²SCAN+rVV10": 1.0, "HSE06+rVV10": 1.0, "rev-vdW-DF2": 1.0, "RPBE": 1.0}, "highest_filled_and_lowest_empty_level_from_the_upper_vacuum_eV": {"r²SCAN+rVV10": [-5.17, -4.66], "HSE06+rVV10": [-5.39, -4.57]}}, "top_of_the_path": {"height_A": -3.27, "nearest_neighbours_A": {"Se": [2.41, 2.43, 2.52]}, "guest_hirshfeld_moment_muB": 0.47, "guest_bader_charge_e": 1.62, "sheet_bonds_opened": ["Ga–Se from 2.46 to 3.28 Å"], "largest_move_of_a_sheet_atom_A": 0.87, "cell_moment_muB": {"r²SCAN+rVV10": 1.0, "HSE06+rVV10": 1.0, "rev-vdW-DF2": 1.0, "RPBE": 1.0}, "highest_filled_and_lowest_empty_level_from_the_upper_vacuum_eV": {"r²SCAN+rVV10": [-5.14, -4.45], "HSE06+rVV10": [-5.29, -4.45]}, "energy_of_bending_the_sheet_alone_eV": 2.66}, "lower_minimum_with_an_atom_of_the_sheet_out_of_its_place": {"under_the_deepest_that_counts_eV": 0.8, "height_A": -1.4, "from_the_axis_A": 2.21, "nearest_neighbours_A": {"Se": [2.4, 2.41, 2.41], "Ga": [2.5]}, "sheet_bonds_opened": ["Ga–Se from 2.46 to 4.17 Å", "Ga–Se from 2.50 to 3.89 Å", "Ga–Se from 2.50 to 3.89 Å", "Ga–Se from 2.46 to 4.10 Å", "Ga–Se from 2.46 to 4.10 Å"], "sheet_bonds_made": ["Ga–Ga from 3.21 to 2.38 Å", "Ga–Ga from 3.21 to 2.38 Å", "Ga–Se from 4.18 to 2.44 Å", "Ga–Se from 4.18 to 2.44 Å"]}, "path": {"about": "From above to below, in r²SCAN+rVV10, without the finer mesh. Energies count from the landing from above, and the images' include the smearing's entropy.", "steps": [{"minimum_eV": 0.0, "height_A": 2.89, "nearest_neighbours_A": {"Ga": [2.49, 2.73, 2.73]}}, {"hop": "climbed", "top_eV": 0.95, "images_height_A": [2.89, 3.71, 2.38, 0.83, 1.16, 0.31, -0.49, -1.15, -1.28], "images_eV": [0.0, 0.15, 0.21, 0.27, 0.5, 0.02, 0.95, 0.02, -0.5], "images_cell_moment_muB": [1.0, 1.0, 1.0, 1.0, 1.0, 1.0, 1.0, 1.0, 1.0], "its_dips_relaxed": [{"minimum_eV": -0.01, "height_A": 0.32, "nearest_neighbours_A": {"Se": [2.38, 2.49], "Ga": [2.51, 2.65]}}]}, {"minimum_eV": -0.5, "height_A": -1.28, "nearest_neighbours_A": {"Se": [2.42, 2.44, 2.44], "Ga": [2.67]}}, {"hop": "climbed", "top_eV": 1.5, "images_height_A": [-1.28, -1.56, -1.71, -1.98, -2.29, -2.38, -3.27, -4.18, -4.18], "images_eV": [-0.5, -0.24, -1.08, -0.71, 0.9, 1.03, 1.5, 0.4, 0.38], "images_cell_moment_muB": [1.0, 1.0, 1.0, 1.0, 1.0, 1.0, 1.0, 1.0, 1.0], "its_dips_relaxed": [{"minimum_eV": -1.1, "height_A": -1.72, "nearest_neighbours_A": {"Se": [2.45, 2.45, 2.46], "Ga": [2.55]}}]}, {"minimum_eV": 0.38, "height_A": -4.18, "nearest_neighbours_A": {"Se": [2.75, 2.81, 2.86]}}, {"hop": "climbed", "top_eV": 0.44, "images_height_A": [-4.18, -4.36, -4.38, -4.35, -4.32], "images_eV": [0.38, 0.44, 0.41, 0.36, 0.32], "images_cell_moment_muB": [1.0, 1.0, 1.0, 1.0, 1.0]}, {"minimum_eV": 0.32, "height_A": -4.32, "nearest_neighbours_A": {"Se": [2.8, 2.86, 2.87]}}], "crosses_this_far_from_the_axis_A": 2.6, "higher_paths_tops_eV": [1.56]}, "structures": {"about": "Cartesian positions in Å, from r²SCAN+rVV10, of the guest and of 24 of the sheet's atoms about its way.", "cell": [[15.003, 0.0, 0.0], [-7.501, 12.993, 0.0], [0.0, 0.0, 19.0]], "empty": ["Ga -1.61 0.93 1.16", "Ga -1.81 1.04 -1.29", "Se 0.00 0.00 -2.59", "Ga -3.73 4.29 1.24", "Ga -3.75 4.32 -1.19", "Se -1.82 3.13 2.33", "Se -1.87 3.25 -2.37", "Ga 0.00 -1.85 1.16", "Ga 0.00 -2.09 -1.29", "Se 1.80 -3.14 2.33", "Se 1.88 -3.25 -2.37", "Ga 1.61 0.93 1.16", "Ga 1.81 1.04 -1.29", "Se 3.62 0.01 2.33", "Se 3.75 -0.01 -2.37", "Ga 0.00 4.33 1.22", "Ga 0.00 4.34 -1.21", "Se 1.82 3.13 2.33", "Se 1.87 3.25 -2.37", "Se -3.62 0.01 2.33", "Se -3.75 -0.01 -2.37", "Ga -3.75 -2.16 1.22", "Se -1.80 -3.14 2.33", "Se -1.88 -3.25 -2.37"], "landing_from_above": ["Al -0.16 0.11 2.86", "Ga -1.92 1.11 1.39", "Ga -1.91 1.10 -1.09", "Se -0.08 0.05 -2.44", "Ga -3.84 4.38 1.20", "Ga -3.80 4.35 -1.22", "Se -2.00 3.36 2.40", "Se -1.92 3.24 -2.34", "Ga 0.35 -1.91 1.10", "Ga 0.07 -2.12 -1.31", "Se 1.97 -3.24 2.37", "Se 1.93 -3.25 -2.45", "Ga 1.84 0.65 1.09", "Ga 1.87 1.00 -1.32", "Se 3.80 -0.09 2.36", "Se 3.78 -0.05 -2.45", "Ga -0.06 4.25 1.23", "Ga -0.03 4.31 -1.20", "Se 1.72 2.92 2.31", "Se 1.85 3.23 -2.35", "Se -3.91 0.06 2.40", "Se -3.77 0.04 -2.34", "Ga -3.71 -2.08 1.23", "Se -1.67 -2.96 2.31", "Se -1.87 -3.22 -2.35"], "landing_from_below": ["Al -1.92 1.12 -4.21", "Ga -1.13 0.65 1.36", "Ga -1.72 0.99 -0.99", "Se 0.02 -0.01 -2.54", "Ga -3.68 4.26 1.28", "Ga -3.78 4.33 -1.15", "Se -1.78 3.10 2.33", "Se -1.85 3.18 -2.23", "Ga -0.22 -1.93 1.18", "Ga -0.03 -2.20 -1.28", "Se 1.72 -3.12 2.28", "Se 1.87 -3.27 -2.42", "Ga 1.55 1.16 1.19", "Ga 1.88 1.13 -1.27", "Se 3.56 0.07 2.28", "Se 3.76 0.01 -2.42", "Ga -0.01 4.35 1.27", "Ga 0.08 4.37 -1.17", "Se 1.89 3.29 2.39", "Se 1.88 3.30 -2.44", "Se -3.57 -0.01 2.33", "Se -3.68 0.01 -2.24", "Ga -3.77 -2.17 1.26", "Se -1.90 -3.28 2.39", "Se -1.92 -3.28 -2.45"], "deepest_minimum": ["Al -0.01 -0.01 0.94", "Ga -2.04 1.28 1.28", "Ga -2.27 1.31 -1.15", "Se -0.07 -0.04 -1.60", "Ga -3.74 4.36 1.18", "Ga -3.73 4.35 -1.27", "Se -1.92 3.37 2.48", "Se -1.88 3.32 -2.51", "Ga 0.09 -2.40 1.28", "Ga 0.00 -2.63 -1.15", "Se 1.96 -3.35 2.48", "Se 1.94 -3.29 -2.51", "Ga 2.13 1.23 1.30", "Ga 2.06 1.19 -1.16", "Se 3.83 -0.02 2.47", "Se 3.75 -0.03 -2.41", "Ga -0.02 4.32 1.24", "Ga -0.04 4.31 -1.21", "Se 1.89 3.33 2.47", "Se 1.85 3.26 -2.41", "Se -3.79 0.01 2.42", "Se -3.82 -0.02 -2.51", "Ga -3.68 -2.13 1.20", "Se -1.89 -3.29 2.42", "Se -1.93 -3.30 -2.51"], "top_of_the_path": ["Al -0.29 2.15 -3.37", "Ga -1.78 0.65 1.35", "Ga -1.70 1.17 -1.14", "Se 0.16 -0.16 -2.77", "Ga -3.71 4.22 1.17", "Ga -3.77 4.36 -1.28", "Se -1.88 3.04 2.32", "Se -1.95 3.86 -2.99", "Ga 0.10 -1.52 1.28", "Ga -0.02 -2.15 -1.10", "Se 1.85 -3.17 2.38", "Se 1.85 -3.22 -2.29", "Ga 1.69 0.65 1.17", "Ga 1.92 0.89 -1.29", "Se 3.73 -0.04 2.37", "Se 3.85 -0.06 -2.45", "Ga -0.12 4.20 1.11", "Ga -0.17 4.47 -1.32", "Se 1.74 3.00 2.14", "Se 1.77 3.20 -2.37", "Se -3.87 -0.04 2.57", "Se -3.66 0.04 -2.30", "Ga -3.77 -2.14 1.33", "Se -1.75 -3.06 2.34", "Se -1.88 -3.22 -2.27"]}, "notes_on_the_results": {"doubts": ["The finer k-mesh moved r²SCAN+rVV10's barrier from 1.50 to 1.78 eV, so it probably depends on the cell's size too."]}, "run_times": ["relaxation with r²SCAN+rVV10 in our DFT code (4 atoms): 10 s on 8 vCPUs (AMD EPYC).", "starting structures, relaxed by the learned potential PET-MAD-S 1.6 (63 atoms): 33 s on 4 vCPUs (AMD EPYC).", "r²SCAN+rVV10 relaxations in our DFT code, with searches for lower electronic states, 32 runs (63 to 64 atoms): 45 to 242 s each on 16 vCPUs (AMD EPYC).", "a search for resting places and paths, by the learned potential PET-MAD-S 1.6 (64 atoms): 2,312 s on 8 vCPUs (AMD EPYC).", "r²SCAN+rVV10 climbing elastic band in our DFT code, with a search for lower electronic states at its top, 8 runs (64 atoms): 489 to 2,618 s each on 16 vCPUs (AMD EPYC, Intel Xeon).", "single points in our DFT code, with searches for lower electronic states, by r²SCAN+rVV10, rev-vdW-DF2, RPBE, 6 runs (1 to 64 atoms): 148 to 459 s each on 16 vCPUs (AMD EPYC).", "HSE06+rVV10 single point in our DFT code, started from r²SCAN+rVV10's, with searches for lower electronic states, 6 runs (1 to 64 atoms): 21 to 32 s each on one H200.", "single points in our DFT code, with searches for lower electronic states, by r²SCAN+rVV10 (63 atoms): 80 s on 16 vCPUs (AMD EPYC).", "r²SCAN+rVV10 relaxation of the solid metal in our DFT code (1 atoms): 6 s on 8 vCPUs (AMD EPYC)."]}